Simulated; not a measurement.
{"formula": "SrSe3", "space_group": "Pc", "property": "band gap", "method": {"name": "HSE06, without phonons or spin–orbit coupling, but for the values that name the coupling", "program": "dft", "known_error": "In our tests on 150 semiconductors to which it gave 1 to 4 eV, HSE06 missed the measured gap by 0.3 eV on average, and was up to about 1 eV too narrow in ionic ones."}, "notes": ["Coordinates of k are in the reciprocal axes of the conventional cell."], "values": {"band_gap_eV": 1.27, "gap_type": "indirect", "valence_top_at": "zone-boundary point k = (0.5, 0, 0)", "conduction_bottom_at": "zone-boundary point k = (0.5, 0.5, 0)", "least_direct_gap_eV": 1.31, "least_direct_gap_at": "zone-boundary point k = (0.5, 0, 0)", "band_gap_with_spin_orbit_eV": 1.26}, "structure": {"cell": {"a": 5.279, "b": 7.351, "c": 7.458, "beta": 128.67}, "sites": [["Sr", "2a", 0, 0.2412, 0], ["Se", "2a", 0.0123, 0.2088, 0.4639], ["Se", "2a", 0.3176, 0.4052, 0.7881], ["Se", "2a", 0.607, 0.1036, 0.4906]], "relaxed_in": "r²SCAN+rVV10", "starting_structure": "a calculated one from the Alexandria database"}, "ground_state": {"method": "r²SCAN+rVV10", "program": "dft", "energy_above_hull_meV_per_atom": 45, "band_gap_eV": 0.71, "magnetic_order": "none"}, "notes_on_the_results": {"notes": ["The gap with spin–orbit coupling is HSE06's, less the 0.01 eV that the coupling takes from the gap in r²SCAN on this structure.", "The remaining notes are on the crystal's structure and ground state.", "Another structure of this formula, one built by analogy with a form of BaSe₃, in space group P-42_1m, lies 13 meV per atom below the crystal."]}, "run_times": {"this_property": ["HSE06 single point with band energies (8 atoms, 72 k-points, bands at 2 k-points): 31 s on 16 vCPUs (AMD EPYC).", "r²SCAN single point, 2 runs (8 atoms): 9 s (45 k-points) and 23 s (168 k-points) on 4 vCPUs (AMD EPYC).", "r²SCAN single point with band energies, 2 runs (8 atoms, 45 k-points): 17 s (bands at 40 k-points) and 33 s (bands at 97 k-points) on 4 vCPUs (AMD EPYC).", "r²SCAN+SOC single point with band energies (8 atoms, 45 k-points, with a search for the band edges over many further k-points): 44 s on 16 vCPUs (AMD EPYC).", "Together these used 25 vCPU-minutes.", "Of these, the runs added for a study of the band edges with spin–orbit coupling (methods run: r²SCAN, r²SCAN+SOC) used 17 vCPU-minutes.", "A calculation may also rest on runs that weren't added for it."]}}